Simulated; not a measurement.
{"material": "amorphous W₆₄N₃₆", "family": "amorphous metals", "design": {"base": "W", "second": "N", "second_percent": 36, "third": null, "third_percent": 0, "fourth": null, "fourth_percent": 0}, "nominal_atomic_percent": {"N": 36.0, "W": 64.0}, "method": "One cell of this glass, which learned potentials quenched from the melt and DFT then relaxed. One cell's values scatter about the glass's. Where there is nitrogen, springs keep its atoms from pairing while a cell is hot, so a real melt might lose that nitrogen as gas. So fast a quench leaves more disorder than a real glass has, and the composition may really crystallise or unmix. VASP then calculated the cells in r²SCAN at one k-point, without spin. A cell counts as relaxed if no force is over 0.15 eV/Å. For the moduli, our DFT code relaxed the atoms of this cell further, to a tolerance of 0.01 eV/Å, in r²SCAN at one k-point, at VASP's volume and with spin treated as in VASP. No atom moved by more than 0.03 Å. Our DFT code then relaxed the atoms again under each of six strains, at ±1%. A cell gives no moduli if an atom then moves by over 0.15 Å. One k-point is coarse for a metal, so a finer mesh could move the moduli either way. The moduli are Voigt's averages, an upper bound. Neighbours are counted within the mean of their solid-angle shells (but within 0.4 Å of the sum of their covalent radii for a pair with N), and their means are over the atoms. The mean bond length averages each kind of bond's median. The formation energy is from the elements' crystals and molecules, whose runs had their own cutoff and k-meshes, with no correction.", "check_against_measurements": {"summary": "Against measurements on amorphous metals, this method's mean error, and its root-mean-square error in a change, were: density 3% high and 9% (31 cases); Young's modulus 9% low and 17% (58 cases, and 2 with no value). Over amorphous materials of all sorts, they were 1% high and 2% for 50 bond lengths, and 1% high and 13% for 53 coordination numbers. No formation energy or thermal conductivity was compared. Magnetisations were compared almost only for alloys rich in Fe, Co and Ni. The spins start parallel, so a dilute alloy can keep a moment here and really be no ferromagnet, as Co₄₅Y₅₅ did, with 0.12 T. Moduli for which DFT relaxed the atoms under strain, as here, weren't compared with measurements. In those that were, a learned potential proposed how the atoms shift, which relaxes them less fully, and so gives stiffer values. So this record's method is probably further below measured moduli, on average, than that comparison shows.", "properties": {"density": {"bar": "missed, with an error in a change of 9%, against a bar of 5.5% and 80% for predicting no change", "least_change_taken_as_resolved": "10%"}, "Young's modulus": {"bar": "unchecked", "least_change_taken_as_resolved": "22%"}}}, "atoms_in_the_cell": {"N": 36, "W": 64}, "density_g_per_cm3": 15.555, "youngs_modulus_gpa": 217.049, "mean_coordination": 9.24, "mean_bond_length_angstrom": 2.622, "formation_energy_ev_per_atom": 0.034, "bulk_modulus_gpa": 240.9, "shear_modulus_gpa": 80.399, "failures": [], "structure_from_the_learned_potential": {"cubic_cell_side_angstrom": 10.942, "positions_angstrom": {"N": [[7.11, 4.188, 9.043], [2.992, 1.417, 4.686], [5.51, 0.589, 5.349], [1.472, 1.937, 1.726], [0.632, 9.259, 6.066], [9.893, 4.472, 8.626], [0.387, 1.469, 10.235], [3.838, 7.749, 1.778], [8.135, 10.801, 6.262], [7.825, 9.049, 8.792], [6.488, 1.336, 7.799], [8.822, 5.305, 0.614], [0.154, 2.331, 6.918], [10.56, 5.653, 5.005], [2.97, 8.965, 9.561], [6.395, 2.631, 0.316], [5.369, 9.895, 0.353], [8.88, 2.25, 0.039], [6.698, 6.64, 10.713], [8.903, 1.999, 8.173], [4.478, 3.627, 3.584], [2.081, 3.102, 9.212], [4.846, 4.214, 6.156], [0.95, 6.075, 2.622], [2.076, 4.457, 6.478], [4.587, 10.622, 7.848], [1.407, 3.61, 3.996], [9.05, 9.368, 0.247], [3.456, 0.518, 10.151], [4.439, 10.464, 3.057], [1.724, 0.28, 7.923], [4.338, 4.979, 0.376], [4.759, 6.869, 7.727], [3.249, 6.61, 5.444], [4.069, 2.171, 1.612], [0.64, 0.391, 3.875]], "W": [[8.258, 8.858, 5.166], [3.22, 0.502, 6.586], [10.115, 3.804, 4.157], [0.226, 3.503, 9.841], [1.525, 10.607, 10.046], [4.286, 7.185, 3.772], [4.743, 1.452, 8.756], [10.911, 4.42, 6.762], [2.406, 4.909, 10.166], [10.69, 0.886, 8.322], [0.875, 1.955, 5.147], [8.264, 7.456, 0.892], [10.749, 5.918, 0.798], [5.637, 6.326, 1.459], [8.426, 5.792, 5.342], [9.796, 1.174, 3.248], [1.47, 9.072, 7.953], [10.931, 8.751, 0.957], [2.464, 8.506, 5.471], [9.184, 1.729, 6.129], [0.046, 6.318, 8.766], [6.165, 9.864, 2.239], [10.933, 9.374, 4.101], [6.284, 7.621, 9.06], [7.007, 7.573, 3.393], [9.814, 0.434, 0.203], [10.782, 7.322, 6.211], [9.999, 7.061, 3.308], [5.961, 5.15, 7.56], [7.392, 0.411, 4.378], [2.92, 5.791, 1.628], [8.414, 7.424, 7.567], [8.297, 3.881, 7.32], [2.552, 2.128, 0.099], [6.63, 10.204, 7.603], [9.998, 8.826, 9.315], [3.588, 3.573, 7.897], [7.533, 1.418, 1.585], [5.023, 1.557, 3.502], [7.23, 10.074, 10.481], [9.878, 9.93, 6.841], [8.04, 5.242, 2.543], [3.355, 9.534, 0.708], [2.506, 6.281, 7.398], [1.734, 5.663, 4.571], [1.84, 7.976, 2.563], [1.755, 7.572, 10.365], [5.767, 5.024, 4.429], [9.585, 3.423, 1.462], [6.087, 7.457, 6.096], [2.684, 10.563, 3.864], [5.329, 3.882, 9.968], [8.813, 9.756, 2.434], [5.499, 3.744, 1.89], [1.14, 3.823, 1.983], [5.181, 9.563, 4.916], [5.068, 1.007, 0.395], [3.255, 3.353, 5.154], [4.143, 8.771, 7.626], [7.481, 1.614, 9.606], [5.899, 2.412, 6.149], [7.619, 3.018, 3.892], [8.372, 5.726, 9.604], [1.151, 0.026, 1.854]]}}, "structure_relaxed_by_dft": {"cubic_cell_side_angstrom": 10.941, "positions_angstrom": {"N": [[7.033, 4.333, 9.112], [3.0, 1.442, 4.831], [5.512, 0.535, 5.471], [1.351, 2.021, 1.733], [0.532, 9.229, 6.06], [9.989, 4.481, 8.601], [0.32, 1.469, 10.21], [3.544, 8.031, 2.008], [8.145, 10.81, 6.175], [7.973, 9.22, 8.593], [6.521, 1.346, 7.799], [8.898, 5.274, 0.613], [0.206, 2.305, 6.81], [10.582, 5.582, 5.027], [2.936, 8.952, 9.488], [6.334, 2.512, 0.288], [5.324, 9.782, 0.379], [8.772, 2.247, 0.042], [6.685, 6.641, 10.661], [8.965, 1.999, 8.198], [4.429, 3.654, 3.514], [2.154, 3.015, 9.3], [4.861, 4.146, 6.177], [1.244, 5.996, 2.548], [2.113, 4.436, 6.488], [4.591, 10.603, 7.91], [1.482, 3.66, 3.919], [9.033, 9.414, 0.295], [3.404, 0.477, 10.154], [4.418, 10.496, 3.187], [1.7, 0.27, 7.84], [4.394, 4.904, 0.421], [4.885, 6.899, 7.949], [3.282, 6.663, 5.48], [4.09, 2.107, 1.633], [0.652, 0.39, 3.802]], "W": [[8.161, 8.807, 5.163], [3.228, 0.445, 6.656], [10.158, 3.832, 4.029], [0.272, 3.513, 9.833], [1.466, 10.612, 10.019], [4.268, 7.164, 3.746], [4.772, 1.412, 8.803], [0.003, 4.371, 6.712], [2.461, 4.893, 10.17], [10.725, 0.884, 8.262], [0.842, 2.004, 4.993], [8.286, 7.477, 0.785], [10.787, 6.053, 0.896], [5.806, 6.151, 1.445], [8.434, 5.655, 5.349], [9.8, 1.151, 3.187], [1.415, 9.058, 7.916], [0.012, 8.848, 0.995], [2.409, 8.542, 5.47], [9.192, 1.834, 6.064], [0.101, 6.307, 8.745], [6.035, 9.779, 2.29], [10.825, 9.476, 4.15], [6.461, 7.8, 9.085], [6.913, 7.478, 3.38], [9.769, 0.463, 0.268], [10.746, 7.276, 6.178], [9.653, 7.261, 3.336], [5.981, 5.153, 7.462], [7.361, 0.428, 4.347], [3.044, 6.046, 1.471], [8.455, 7.356, 7.548], [8.276, 3.881, 7.457], [2.576, 2.098, 0.182], [6.591, 10.237, 7.447], [9.983, 8.825, 9.356], [3.606, 3.532, 7.939], [7.501, 1.401, 1.567], [5.015, 1.539, 3.586], [7.208, 10.051, 10.494], [9.759, 9.878, 6.926], [8.103, 5.218, 2.49], [3.283, 9.454, 0.598], [2.45, 6.239, 7.446], [1.779, 5.674, 4.584], [1.621, 7.987, 2.741], [1.713, 7.59, 10.35], [5.826, 4.95, 4.446], [9.717, 3.416, 1.332], [6.059, 7.368, 6.139], [2.669, 10.633, 3.95], [5.343, 3.827, 9.988], [8.623, 9.739, 2.414], [5.566, 3.624, 1.929], [1.265, 3.948, 1.877], [5.121, 9.495, 5.002], [5.043, 0.906, 0.403], [3.312, 3.397, 5.109], [4.181, 8.755, 7.622], [7.452, 1.581, 9.587], [5.974, 2.42, 6.163], [7.633, 2.993, 3.81], [8.417, 5.758, 9.594], [1.285, 0.091, 1.796]]}}, "run_times": ["tight r²SCAN relaxation in our DFT code, 6 runs (100 atoms): 23 to 48 s each on 16 vCPUs (AMD EPYC).", "r²SCAN relaxations in our DFT code at a strain of each sign, 13 runs (100 atoms): 83 to 193 s each on 16 vCPUs (AMD EPYC, Intel Xeon)."]}